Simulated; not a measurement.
{"material": "amorphous Si₅₂B₃₆P₁₂ oxide", "family": "silicate glasses and oxynitrides", "design": {"base": "Si", "second": "P", "second_percent": 12, "third": "B", "third_percent": 36, "fourth": null, "fourth_percent": 0, "nitrogen": 0}, "nominal_atomic_percent": {"B": 12.5, "O": 65.28, "P": 4.17, "Si": 18.06}, "method": "One cell of this glass, which learned potentials quenched from the melt and DFT then relaxed. One cell's values scatter about the glass's. Springs kept the hot anions from pairing. So fast a quench leaves more disorder than a real glass has, and the composition may really crystallise or unmix. VASP then calculated the cells in r²SCAN+rVV10 at one k-point, without spin. A cell counts as relaxed if no force is over 0.15 eV/Å. A learned potential proposes how the ions follow a strain or a field, and directions in which it slides are pinned. That can leave one cell's modulus a fifth too high. The moduli are Voigt's averages, an upper bound. Neighbours are counted within 1.32 times the cation's usual distance to its three nearest anions, and their means are over the cations. The mean bond length averages each kind of bond's median. The formation energy is from the elements' crystals and molecules, whose runs had their own cutoff and k-meshes, with no correction. The electrons' responses are plain r²SCAN's. The spectrum is of independent electrons on a finer mesh, with the empty bands raised by HSE06's shift. Tauc's line is fitted where α is 30,000 to 200,000 per cm, and no gap is given where it ends well below the cells' lowest transitions. The index is at 633 nm, from ε∞ in a finite field, with that spectrum's dispersion.", "check_against_measurements": {"summary": "Against measurements on dense films and bulk glasses of oxides and oxynitrides, this method's mean error, and its root-mean-square error in a change, were: density 1% low and 5% (45 cases); Young's modulus 18% low and 21% (29 cases); index 1% high and 3% (34 cases); dielectric constant κ 3% low and 37% (76 cases); Tauc gap 13% low and 23% (31 cases, and 1 with no value). Over amorphous materials of all sorts, they were 1% high and 2% for 50 bond lengths, and 1% high and 13% for 53 coordination numbers. No formation energy or thermal conductivity was compared.", "properties": {"density": {"bar": "met", "least_change_taken_as_resolved": "12%"}, "Young's modulus": {"bar": "missed, with an error in a change of 21% (23% among films), against a bar of 11% and 64% for predicting no change", "least_change_taken_as_resolved": "26%"}, "refractive index": {"bar": "missed, with an error in a change of 4.1% among films, against a bar of 3.5% and 19% for predicting no change", "least_change_taken_as_resolved": "7%"}, "dielectric constant κ": {"bar": "missed, with an error in a change of 37% (45% among films), against a bar of 15% and 90% for predicting no change", "least_change_taken_as_resolved": "57%"}, "Tauc gap": {"bar": "missed, with an error in a change of 23%, against a bar of 9% and 39% for predicting no change", "least_change_taken_as_resolved": "26%"}, "mean bond length": {"bar": "missed, with an error in a change of 2.7% among films, against a bar of 2% and 22% for predicting no change", "least_change_taken_as_resolved": "4%"}, "mean coordination number": {"bar": "missed, with an error in a change of 13% (15% among films), against a bar of 10% and 69% for predicting no change", "least_change_taken_as_resolved": "17%"}}}, "atoms_in_the_cell": {"B": 12, "O": 64, "P": 4, "Si": 18}, "density_g_per_cm3": 2.168, "youngs_modulus_gpa": 45.567, "mean_coordination": 3.676, "mean_bond_length_angstrom": 1.54, "formation_energy_ev_per_atom": -2.728, "static_dielectric_constant": 3.867, "refractive_index": 1.473, "tauc_gap_ev": 7.871, "bulk_modulus_gpa": 24.419, "shear_modulus_gpa": 19.162, "electronic_dielectric_constant": 2.149, "hse06_gap_between_levels_at_gamma_ev": 6.773, "failures": [], "structure_from_the_learned_potential": {"cubic_cell_side_angstrom": 11.054, "positions_angstrom": {"B": [[7.513, 2.514, 6.914], [10.639, 9.761, 1.019], [10.102, 10.823, 5.914], [5.253, 3.634, 9.572], [9.948, 6.995, 9.708], [10.947, 7.928, 2.925], [8.388, 10.223, 1.698], [3.592, 2.876, 10.771], [8.555, 9.928, 4.238], [7.113, 8.135, 4.999], [3.618, 6.477, 2.355], [1.363, 2.788, 10.658]], "O": [[0.29, 4.486, 2.698], [3.73, 7.409, 8.154], [7.609, 1.103, 2.534], [4.43, 3.921, 10.652], [5.0, 0.159, 0.656], [6.934, 3.293, 1.34], [5.349, 10.578, 6.657], [4.674, 10.479, 9.142], [2.622, 10.682, 10.754], [9.36, 10.517, 7.017], [6.484, 3.079, 9.78], [9.614, 10.7, 4.652], [0.299, 9.728, 10.903], [2.401, 6.799, 10.269], [1.494, 3.529, 9.454], [5.545, 6.519, 9.875], [1.973, 8.91, 8.906], [4.833, 3.9, 8.315], [5.775, 7.974, 4.76], [10.339, 2.812, 8.705], [6.083, 8.449, 8.086], [0.332, 0.22, 6.062], [9.111, 5.655, 1.891], [7.259, 3.838, 7.167], [10.19, 7.8, 4.065], [9.565, 10.592, 1.083], [8.327, 1.808, 7.706], [6.962, 6.936, 1.039], [9.523, 5.204, 4.446], [9.542, 0.449, 9.473], [2.423, 2.874, 0.437], [7.95, 5.01, 10.682], [3.678, 7.541, 3.227], [6.385, 3.03, 3.623], [10.125, 6.674, 6.52], [10.955, 9.006, 2.117], [10.403, 7.835, 8.761], [5.775, 6.025, 7.238], [1.345, 5.676, 4.72], [4.474, 6.304, 1.325], [5.092, 3.805, 5.716], [4.6, 1.292, 4.832], [9.277, 7.297, 10.867], [7.894, 7.03, 5.122], [5.158, 8.657, 0.277], [8.326, 9.648, 2.936], [7.687, 9.376, 5.145], [6.907, 1.863, 5.876], [3.908, 1.778, 9.994], [0.303, 1.981, 10.92], [2.86, 0.354, 6.605], [10.238, 5.692, 9.292], [3.782, 9.771, 4.719], [8.836, 2.536, 10.876], [7.312, 10.057, 0.87], [2.661, 5.463, 2.515], [1.472, 6.741, 7.85], [7.21, 10.674, 8.575], [5.386, 9.569, 2.711], [0.374, 4.644, 7.391], [0.739, 6.912, 2.531], [1.288, 2.354, 7.254], [8.872, 3.227, 2.921], [1.108, 0.184, 8.677]], "P": [[1.288, 5.623, 3.265], [7.478, 2.555, 2.606], [0.601, 3.399, 8.168], [2.364, 7.391, 8.932]], "Si": [[5.743, 4.428, 7.072], [10.917, 6.361, 7.895], [5.751, 9.878, 1.181], [9.487, 6.7, 5.07], [9.714, 4.633, 2.973], [5.818, 10.041, 8.101], [10.004, 1.877, 10.023], [1.4, 0.696, 7.166], [1.423, 10.112, 9.839], [4.07, 0.219, 10.4], [8.344, 6.239, 0.6], [5.296, 7.078, 8.368], [5.495, 7.081, 0.35], [5.688, 2.472, 4.997], [4.649, 8.698, 3.849], [7.558, 3.483, 10.896], [8.6, 0.275, 8.164], [4.138, 11.02, 5.688]]}}, "structure_relaxed_by_dft": {"cubic_cell_side_angstrom": 11.095, "positions_angstrom": {"B": [[7.542, 2.525, 6.987], [10.664, 9.798, 0.995], [10.145, 10.89, 5.929], [5.259, 3.639, 9.611], [9.949, 7.006, 9.726], [10.958, 7.964, 2.926], [8.422, 10.289, 1.69], [3.582, 2.895, 10.817], [8.603, 9.982, 4.235], [7.148, 8.184, 5.02], [3.626, 6.526, 2.362], [1.35, 2.803, 10.699]], "O": [[0.289, 4.533, 2.702], [3.723, 7.41, 8.201], [7.699, 1.106, 2.54], [4.418, 3.939, 10.677], [4.995, 0.154, 0.671], [6.989, 3.276, 1.351], [5.376, 10.631, 6.704], [4.711, 10.54, 9.19], [2.636, 10.698, 10.772], [9.384, 10.59, 7.022], [6.481, 3.07, 9.845], [9.671, 10.742, 4.661], [0.308, 9.763, 10.932], [2.419, 6.85, 10.334], [1.478, 3.55, 9.494], [5.555, 6.548, 9.917], [1.966, 8.92, 8.933], [4.857, 3.901, 8.343], [5.812, 8.008, 4.768], [10.4, 2.774, 8.704], [6.059, 8.478, 8.117], [0.329, 0.261, 6.099], [9.143, 5.685, 1.886], [7.287, 3.853, 7.24], [10.21, 7.835, 4.074], [9.596, 10.645, 1.049], [8.316, 1.801, 7.807], [6.975, 6.948, 1.044], [9.538, 5.25, 4.442], [9.594, 0.425, 9.498], [2.408, 2.893, 0.437], [7.958, 5.01, 10.736], [3.704, 7.583, 3.239], [6.464, 3.008, 3.644], [10.198, 6.68, 6.53], [10.937, 9.02, 2.09], [10.43, 7.845, 8.783], [5.787, 6.041, 7.283], [1.343, 5.714, 4.72], [4.481, 6.346, 1.329], [5.158, 3.814, 5.736], [4.662, 1.29, 4.867], [9.274, 7.303, 10.884], [7.937, 7.085, 5.19], [5.191, 8.694, 0.279], [8.378, 9.709, 2.928], [7.719, 9.431, 5.13], [6.969, 1.886, 5.92], [3.9, 1.782, 10.054], [0.291, 1.987, 10.94], [2.88, 0.358, 6.616], [10.227, 5.696, 9.3], [3.826, 9.81, 4.748], [8.863, 2.535, 10.869], [7.328, 10.129, 0.877], [2.65, 5.521, 2.514], [1.472, 6.723, 7.939], [7.256, 10.66, 8.611], [5.414, 9.605, 2.719], [0.37, 4.64, 7.43], [0.728, 6.955, 2.546], [1.332, 2.365, 7.301], [8.923, 3.255, 2.92], [1.137, 0.171, 8.694]], "P": [[1.284, 5.672, 3.267], [7.545, 2.554, 2.614], [0.613, 3.397, 8.198], [2.37, 7.41, 8.986]], "Si": [[5.771, 4.444, 7.109], [10.954, 6.359, 7.925], [5.77, 9.922, 1.187], [9.524, 6.736, 5.096], [9.753, 4.668, 2.975], [5.839, 10.076, 8.143], [10.039, 1.863, 10.038], [1.425, 0.705, 7.187], [1.431, 10.136, 9.862], [4.079, 0.222, 10.444], [8.354, 6.25, 0.598], [5.297, 7.097, 8.407], [5.507, 7.112, 0.354], [5.751, 2.474, 5.022], [4.68, 8.737, 3.864], [7.58, 3.474, 10.932], [8.628, 0.258, 8.203], [4.173, 11.064, 5.716]]}}, "run_times": ["melt and quench on the learned potential PET-MAD-S 1.6 (with VASP's single points, to correct its pressure), 6 runs (98 to 104 atoms): 3,946 to 10,470 s each on 4 vCPUs (AMD EPYC, Intel Xeon).", "r²SCAN+rVV10 relaxation in VASP, 6 runs (98 to 104 atoms): 273 to 914 s each on 16 vCPUs (AMD EPYC, Intel Xeon).", "r²SCAN response to a field in VASP, 4 runs (98 to 104 atoms): 724 to 1,487 s each on 16 vCPUs (AMD EPYC, Intel Xeon).", "r²SCAN+rVV10 force constants in VASP, 4 runs (98 to 104 atoms): 403 to 1,059 s each on 16 vCPUs (AMD EPYC, Intel Xeon).", "r²SCAN+rVV10 elastic constants in VASP, 6 runs (98 to 104 atoms): 632 to 1,538 s each on 16 vCPUs (AMD EPYC).", "HSE06 levels in VASP, 4 runs (98 to 104 atoms): 99 to 152 s each on 16 vCPUs (AMD EPYC, Intel Xeon).", "r²SCAN optical spectrum in VASP, 4 runs (98 to 104 atoms): 351 to 702 s each on 16 vCPUs (AMD EPYC, Intel Xeon).", "r²SCAN response to a field in VASP (again, by damped steps, as the Born charges had missed their sum rule), 2 runs (98 atoms): 2,031 to 2,431 s each on 16 vCPUs (AMD EPYC)."]}